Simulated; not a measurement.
{"formula": "Ge4SeS3", "space_group": "P-1", "property": "relaxed structure and formation energy", "method": {"name": "r²SCAN+rVV10", "program": "dft", "known_error": "On layered crystals in our tests, it missed measured formation enthalpies by 0.08 eV per atom and volumes by 1.9% on average. Its competing phases and elements may have used one too. Put on one zero, their energies agreed within 0.13 meV per atom in nine of ten, but about one magnetic run in fifty ended in another state."}, "notes": ["A learned potential took the relaxation's first steps, and DFT finished it. No distortion of lower symmetry was looked for, except any that an order of spins or orbitals brings, so the crystal may be unstable against one.", "The hull is built from a list of measured and predicted phases of these elements, in the same method. Most of those were relaxed by a learned potential and then loosely by DFT, which in a few left the potential's cell as it was.", "A label such as Ge1 counts that element's sites, in the structure's order.", "The formation energy is relative to diamond Ge, trigonal Se and orthorhombic S₈.", "Our list of phases has no other structure of this formula, so none was compared.", "The gap in r²SCAN+rVV10 is typically 20 to 30% too narrow, by our tests."], "values": {"formation_energy_eV_per_atom": -0.259, "energy_above_hull_meV_per_atom": 27, "cohesive_energy_eV_per_atom": 3.78, "band_gap_eV": 1.24, "gap_is_direct": true, "least_direct_gap_eV": 1.24, "density_g_per_cm3": 4.44, "volume_Å3_per_atom": 21.76, "magnetic_order": "none", "dimensions_of_bonding": 2, "is_polar": false, "nearest_neighbours_Å": {"Ge–S": 2.41, "Ge–Se": 2.54}, "neighbours": {"Ge1 and Ge3": "2 S at 2.41 to 2.44 Å and 1 Se at 2.54 to 2.56 Å [GeS₂Se trigonal pyramid]", "Ge2": "2 S at 2.42 and 2.43 Å and 2 Se at 2.54 and 3.30 Å [GeS₂Se trigonal pyramid; 1 more Se at 3.43 Å]", "Ge4": "3 S (2 at 2.44 and 1 at 2.45 Å) [GeS₃ trigonal pyramid]", "Se": "5 Ge (2 at 2.54, 1 at 2.56 and 2 at 3.30 Å)", "S1, S2 and S3": "3 Ge at 2.41 to 2.45 Å"}, "shortest_distances_of_other_pairs_Å": {"Ge–Ge": 3.32}, "lowest_mixture_of_other_formulas": [{"formula": "GeS2", "space_group": "I-42d", "share_of_atoms": 0.562, "formation_energy_eV_per_atom": -0.399, "structure_is_from": "the Materials Project"}, {"formula": "GeSe", "space_group": "R-3m", "share_of_atoms": 0.25, "formation_energy_eV_per_atom": -0.242, "structure_is_from": "Alexandria"}, {"formula": "Ge", "share_of_atoms": 0.188}], "energy_above_that_mixture_meV_per_atom": 27}, "structure": {"cell": {"a": 5.772, "b": 5.772, "c": 11.264, "alpha": 101.97, "beta": 101.65, "gamma": 101.43}, "sites": [["Ge", "2i", 0.114, 0.2517, 0.117], ["Ge", "2i", 0.2436, 0.624, 0.6295], ["Ge", "2i", 0.2426, 0.8628, 0.3712], ["Ge", "2i", 0.3783, 0.2492, 0.8776], ["Se", "2i", 0.2989, 0.2984, 0.3498], ["S", "2i", 0.194, 0.2135, 0.6569], ["S", "2i", 0.2077, 0.6945, 0.1495], ["S", "2i", 0.2967, 0.8087, 0.8512]], "relaxed_in": "r²SCAN+rVV10", "before_relaxation": {"source": "an ordered model of a disordered alloy, made by putting other elements into a structure from the Materials Project or the Crystallography Open Database and relaxing it with the learned potential PET-OMat", "space_group": "P-1", "cell": {"a": 5.857, "b": 5.858, "c": 11.629, "alpha": 101.62, "beta": 101.29, "gamma": 102.05}, "sites": [["Ge", "2i", 0.1185, 0.2513, 0.121], ["Ge", "2i", 0.2406, 0.6265, 0.6328], ["Ge", "2i", 0.2409, 0.8558, 0.3663], ["Ge", "2i", 0.3756, 0.2506, 0.8749], ["Se", "2i", 0.3008, 0.2958, 0.3486], ["S", "2i", 0.1951, 0.2171, 0.6602], ["S", "2i", 0.2084, 0.6932, 0.1502], ["S", "2i", 0.2933, 0.8103, 0.8495]]}}, "notes_on_the_results": {"notes": ["Through its 0 to 2 Se and 2 to 3 S, each Ge shares an edge with 0 to 1 Ge, and corners with 5 to 8 Ge (Ge–S/Se–Ge 95 to 162°).", "The strongest bonds, judged by their lengths, form layers, and the shortest contact between those is Ge–S at 3.30 Å.", "The GeSe in the mixture lies 29 meV per atom below a measured form, which is in space group Pnma (COD 1528768).", "No moments survive from a start with parallel spins.", "The band gap is direct, at Γ."]}, "run_times": {"relaxation_and_ground_state": ["The learned potential PET-MAD, first guess at the structure, which DFT may not use (16 atoms): 16 s on 4 vCPUs (AMD EPYC).", "r²SCAN+rVV10 single point (16 atoms, 32 k-points, spin-polarised): 19 s on 4 vCPUs (AMD EPYC 9R45).", "r²SCAN+rVV10 relaxation (16 atoms, 32 k-points, 9 steps): 31 s on 4 vCPUs (AMD EPYC 9R45).", "r²SCAN+rVV10 relaxation (16 atoms, 120 k-points, 5 steps): 4 s on one H100 GPU.", "r²SCAN+rVV10 single point with band energies (16 atoms, 32 k-points, bands at 139 k-points): 21 s on 16 vCPUs (Intel Xeon).", "r²SCAN+rVV10 single point with band energies, 2 runs (16 atoms, 32 k-points): 9 s (bands at 15 k-points) and 24 s (bands at 52 k-points) on 4 vCPUs.", "Together these used 12 vCPU-minutes and 4 s of an H100."]}}